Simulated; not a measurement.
{"formula": "SrCu2Si", "space_group": "R-3m", "property": "plasma frequency and Fermi velocity", "method": {"name": "r²SCAN", "program": "The DFT code and BoltzTraP2 26.3.1", "known_error": "In our tests on 28 metals, its plasma frequencies missed the measured ones by 13% in the median and were mostly too high, most of all in the magnets Fe and FeSn, at 1.7 and 2.6 times the measured."}, "notes": ["BoltzTraP2 interpolated the bands from 1887 irreducible k-points. The sums over the Fermi surface are at 300 K, without spin–orbit coupling. The plasma frequency is Drude's, unscreened. All electrons are taken to have one mean free path λ, which isn't calculated. Correlations that make electrons heavier are left out."], "values": {"plasma_frequency_eV": 5.1, "rms_fermi_velocity_1e5_m_per_s": 8.18, "resistivity_times_mean_free_path_1e-16_ohm_m2": 16.2, "lowest_plasma_frequency_eV": 3.33, "highest_plasma_frequency_eV": 5.78, "resistivity_times_mean_free_path_along_best_axis_1e-16_ohm_m2": 13.2, "resistivity_times_mean_free_path_along_worst_axis_1e-16_ohm_m2": 29.5}, "structure": {"cell": {"a": 4.131, "c": 15.863}, "sites": [["Sr", "3a", 0, 0, 0], ["Cu", "6c", 0, 0, 0.1894], ["Si", "3b", 0, 0, 0.5]], "relaxed_in": "r²SCAN", "starting_structure": "a calculated one from the Alexandria database"}, "ground_state": {"method": "r²SCAN", "program": "dft", "energy_above_hull_meV_per_atom": 6, "magnetic_order": "none"}, "notes_on_the_results": {"notes": ["The plasma frequency is 5.78 eV in the ab plane and 3.33 along c, with a root mean square of 5.10. On their own k-mesh, these sums have 0.29 states per eV and atom at the Fermi level.", "The resistivity times λ is 13.2 × 10⁻¹⁶ Ω m² in the ab plane and 29.5 along c, with a harmonic mean of 16.2."]}, "run_times": {"this_property": ["r²SCAN single point with band energies, 5 runs (4 atoms, 675 k-points): from 11 s (bands at 133 k-points) to 20 s (bands at 320 k-points) on 4 vCPUs (AMD EPYC), summing to 77 s.", "r²SCAN single point with band energies, 2 runs (4 atoms, 675 k-points): 8 s (bands at 786 k-points) and 15 s (bands at 1,887 k-points) on 16 vCPUs (AMD EPYC).", "BoltzTraP2, band interpolation and Boltzmann transport, 4 runs (4 atoms, 3 bands): from 9 s (133 irreducible k-points) to 22 s (1,887 irreducible k-points) on 4 vCPUs (AMD EPYC), summing to 54 s.", "Together these used 15 vCPU-minutes."]}}